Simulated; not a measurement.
{"material": "amorphous SiO₂/largely crystalline HfO₂ with an oxide layer of 75% Sn and 25% Li", "family": "dipole layers between amorphous silica and largely crystalline hafnia", "design": {"dopant": "Sn", "codopant": "Li", "share": 25}, "added_cations_1e14_per_cm2": {"Li": 1.81, "Sn": 5.44}, "method": "Learned potentials made this structure. NEP89 quenched the two films, and PET-MAD relaxed them, and then, with every mass set to 25 u, melted the middle of the stack at 5000 K, held it at 3200 K for 4.5 ps, cooled it to 1400 K in 9 ps and then to 100 K, and relaxed it. r²SCAN at 500 eV (PAW, Γ point, dipole correction) then relaxed it for up to 12 steps, towards 0.12 eV/Å. Atoms tagged 0 stayed where the potentials put them, and those tagged 2 moved as one body. The undoped stacks' and crystalline oxides' values were calculated beforehand in the DFT code, with the same PAW files. A threshold shift is the vacuum step of a blank, which is the same stack with a layer of HfO₂, less this stack's.", "check_against_measurements": "This method missed its check: for six elements, differences between mean shifts were 0.32 V off, where 0.25 was allowed and predicting no change gives 0.44. That supports a large change's direction, and not its size. The other quantities are unchecked. No measured shift was compared for Li. No measured shift was compared for Sn.", "limits": "There is no silicon channel, gate metal or fixed charge, and the layer was put at the interface by hand. The potentials have no explicit long-range electrostatics. PET-MAD's energies favour large dipoles more than r²SCAN's do, so it probably exaggerates differences between layers. The slab's free faces can set its gap. The melt's height is fixed by an assumed volume for each oxide, which the added thickness mostly repeats.", "note": "This is one small glass. Its step scatters from glass to glass by 0.6 to 1.2 V, depending on the layer, so only the mean of many is a prediction. A state's shares are as the DFT code divides it among the atoms, and another division would give other shares.", "zero_of_the_shifts": "The blank only adds HfO₂ to HfO₂, which should shift nothing, yet its vacuum step lies 0.26 ± 0.05 V from that of the stack with no layer, for an unknown cause. So the zero of these shifts is unsure by about that much, and those from the blank were mostly more negative than the measured ones.", "threshold_shift_of_all_cells_V": {"mean": -0.307, "standard_error": 0.076, "cells": 122, "mean_from_the_stack_with_no_layer": -0.059}, "r2SCAN": {"vacuum_step_hafnia_less_silica_eV": -1.858, "slab_gap_eV": 3.342, "highest_filled_state_shares": {"O": 0.95, "Si": 0.01, "Hf": 0.01, "Sn": 0.03, "Li": 0.0}, "lowest_empty_state_shares": {"O": 0.6, "Si": 0.02, "Hf": 0.06, "Sn": 0.32, "Li": 0.01}, "threshold_shift_V": 0.213, "largest_force_left_eV_per_angstrom": 0.089, "dopants": {"Li": {"effective_coordination_number": 3.17, "oxygen_bond_angstrom": 2.025, "share_of_its_oxygens_on_Si": 0.62, "share_of_its_oxygens_on_Hf": 0.12}, "Sn": {"effective_coordination_number": 4.83, "oxygen_bond_angstrom": 2.015, "share_of_its_oxygens_on_Si": 0.33, "share_of_its_oxygens_on_Hf": 0.54}}, "Si_O_Si_bridges": 43, "oxygens_on_one_Si": 11, "O_O_bonds": 0}, "structure_from_the_learned_potentials": {"cell_angstrom": [10.5, 10.5, 29.0], "elements": "O O O O O O Si Si Si O O O Si O Si Si Si Si O O O O O Si O O O Si O O Si O O O Si O O O Si O O Si O O O O O Si Si O Si O O O O O Si O O Si O Si O Si Si Si O O Si O O O O Hf Hf O Hf Hf O O Hf O O O Hf O O O O O O O Hf O Hf O O O O O Hf Hf O O O Hf Hf Hf O Hf O Hf O O O Hf O Hf O O O O O Hf O O O O O Hf O O Hf O Hf O O O Hf O O Hf Hf O O Sn O O O O O Sn O O O O Sn Li O Sn Li Sn Sn O O", "tags": "110011000000110100011000011101011011011011000001000010111000010101010111122221121222212121222121212221222112111121121212212111122212111111112212111111111111111111111", "positions_angstrom": [[7.56, 7.694, 11.69], [0.631, 6.706, 11.294], [2.245, 6.961, 6.181], [9.739, 0.756, 5.394], [0.768, 1.421, 11.358], [7.124, 9.91, 10.283], [4.377, 3.445, 6.962], [8.325, 4.834, 6.743], [2.793, 5.748, 7.109], [3.972, 4.904, 6.33], [1.731, 2.239, 9.033], [9.006, 8.667, 5.722], [6.787, 9.058, 14.236], [2.6, 8.925, 14.88], [6.05, 4.673, 8.971], [8.056, 9.495, 11.572], [5.438, 9.182, 6.799], [8.047, 7.608, 6.519], [8.058, 1.578, 7.165], [3.161, 2.524, 11.136], [4.316, 7.714, 10.966], [2.16, 9.079, 7.932], [0.265, 2.458, 6.971], [9.608, 6.411, 8.754], [4.755, 3.789, 8.523], [6.83, 3.928, 10.222], [9.315, 6.166, 12.996], [0.199, 10.31, 11.383], [3.973, 8.956, 6.123], [5.704, 5.018, 12.384], [6.451, 1.424, 7.043], [7.705, 3.393, 12.867], [2.959, 5.575, 10.898], [10.213, 9.863, 7.601], [9.48, 6.959, 11.565], [0.962, 3.987, 10.965], [1.187, 9.284, 5.524], [5.467, 5.997, 9.691], [4.26, 1.439, 11.601], [9.506, 5.06, 7.855], [9.045, 6.104, 10.23], [1.501, 5.398, 11.604], [5.422, 9.258, 8.442], [1.712, 4.614, 7.581], [3.032, 2.526, 6.849], [6.487, 8.022, 6.392], [5.645, 2.652, 6.331], [3.905, 6.5, 9.946], [9.346, 2.083, 6.305], [3.34, 6.514, 8.422], [2.411, 8.58, 6.396], [6.914, 4.845, 7.59], [9.533, 8.613, 11.455], [8.411, 7.38, 8.128], [0.704, 9.717, 9.954], [9.132, 0.332, 11.615], [1.638, 2.543, 10.614], [0.404, 7.352, 8.525], [8.251, 6.157, 5.806], [1.647, 2.975, 7.603], [6.047, 0.08, 6.239], [10.448, 5.594, 14.047], [5.942, 1.275, 8.576], [6.47, 3.682, 11.816], [10.173, 9.781, 5.98], [5.809, 10.425, 9.499], [8.738, 3.546, 5.821], [4.616, 0.298, 10.514], [0.667, 8.96, 8.545], [5.584, 2.322, 11.929], [3.301, 0.897, 15.469], [3.761, 0.677, 12.927], [2.983, 6.667, 18.552], [2.115, 4.36, 22.073], [9.112, 4.354, 22.079], [0.363, 0.218, 21.782], [0.368, 6.943, 23.175], [7.387, 8.006, 19.43], [0.087, 6.702, 15.236], [7.366, 5.469, 21.795], [0.258, 8.132, 19.423], [7.366, 0.22, 21.788], [5.617, 5.8, 23.606], [0.347, 2.94, 21.591], [3.864, 1.69, 23.174], [2.107, 4.242, 19.704], [2.113, 0.55, 23.592], [4.404, 1.702, 17.776], [5.612, 2.988, 23.559], [2.069, 8.975, 19.853], [2.123, 8.243, 23.538], [3.882, 8.192, 21.586], [0.359, 1.692, 23.174], [8.063, 6.835, 17.47], [3.873, 6.946, 23.174], [0.651, 1.549, 14.339], [9.119, 8.241, 23.552], [5.766, 6.902, 18.996], [2.119, 5.804, 23.598], [2.106, 2.99, 23.541], [5.618, 9.605, 22.07], [2.006, 5.09, 17.907], [9.115, 0.545, 23.599], [3.867, 0.22, 21.78], [5.623, 8.242, 23.549], [7.297, 2.845, 19.522], [5.714, 0.24, 18.37], [5.618, 4.354, 22.082], [0.399, 6.539, 18.071], [3.965, 2.774, 19.489], [0.063, 1.429, 17.57], [5.792, 5.581, 17.324], [5.609, 0.545, 23.597], [9.151, 1.594, 19.751], [4.114, 4.284, 17.579], [7.362, 1.692, 23.181], [2.2, 1.731, 19.589], [9.114, 9.604, 22.072], [6.737, 5.124, 15.637], [9.121, 5.798, 23.603], [3.872, 2.941, 21.593], [4.726, 6.902, 16.324], [3.87, 5.467, 21.79], [9.343, 7.794, 16.273], [5.6, 1.511, 19.92], [5.58, 4.049, 19.973], [7.415, 4.326, 18.101], [9.105, 2.988, 23.557], [7.36, 2.938, 21.596], [2.116, 9.609, 22.066], [9.186, 9.403, 19.907], [0.364, 5.466, 21.789], [3.919, 8.125, 19.388], [4.26, 9.317, 17.746], [0.44, 2.565, 19.444], [9.111, 4.073, 20.024], [5.671, 9.328, 19.947], [1.346, 5.247, 13.244], [4.274, 8.711, 15.777], [7.397, 9.45, 17.987], [0.362, 8.191, 21.589], [7.37, 6.945, 23.181], [9.15, 5.333, 18.485], [7.372, 8.19, 21.591], [5.845, 9.924, 15.256], [0.075, 2.65, 15.883], [5.665, 7.898, 13.843], [5.507, 2.644, 15.051], [2.0, 3.576, 16.294], [9.866, 4.26, 14.781], [8.607, 2.171, 15.663], [7.372, 3.461, 14.861], [0.112, 3.998, 17.868], [10.154, 9.102, 17.576], [8.128, 8.555, 14.988], [7.203, 9.912, 12.942], [3.827, 2.673, 16.125], [5.08, 0.949, 14.29], [7.311, 1.456, 17.98], [2.092, 0.174, 14.008], [9.715, 1.929, 12.723], [9.004, 0.275, 18.217], [5.798, 6.95, 12.06], [1.014, 9.743, 12.655], [9.067, 6.846, 19.848]]}, "structure_after_r2SCAN": {"cell_angstrom": [10.5, 10.5, 29.0], "elements": "O O O O O O Si Si Si O O O Si O Si Si Si Si O O O O O Si O O O Si O O Si O O O Si O O O Si O O Si O O O O O Si Si O Si O O O O O Si O O Si O Si O Si Si Si O O Si O O O O Hf Hf O Hf Hf O O Hf O O O Hf O O O O O O O Hf O Hf O O O O O Hf Hf O O O Hf Hf Hf O Hf O Hf O O O Hf O Hf O O O O O Hf O O O O O Hf O O Hf O Hf O O O Hf O O Hf Hf O O Sn O O O O O Sn O O O O Sn Li O Sn Li Sn Sn O O", "tags": "110011000000110100011000011101011011011011000001000010111000010101010111122221121222212121222121212221222112111121121212212111122212111111112212111111111111111111111", "positions_angstrom": [[7.323, 7.806, 11.632], [0.984, 6.668, 11.215], [2.245, 6.961, 6.181], [9.739, 0.756, 5.394], [0.595, 1.386, 11.284], [7.147, 9.998, 10.296], [4.377, 3.445, 6.962], [8.325, 4.834, 6.743], [2.793, 5.748, 7.109], [3.972, 4.904, 6.33], [1.731, 2.239, 9.033], [9.006, 8.667, 5.722], [6.89, 8.989, 14.278], [2.758, 8.663, 14.719], [6.05, 4.673, 8.971], [7.973, 9.397, 11.604], [5.438, 9.182, 6.799], [8.047, 7.608, 6.519], [8.058, 1.578, 7.165], [3.043, 2.356, 11.254], [4.171, 7.629, 11.008], [2.16, 9.079, 7.932], [0.265, 2.458, 6.971], [9.608, 6.411, 8.754], [4.755, 3.789, 8.523], [6.86, 3.945, 10.195], [9.622, 6.054, 12.902], [0.174, 10.248, 11.411], [3.973, 8.956, 6.123], [5.793, 5.024, 12.407], [6.451, 1.424, 7.043], [7.765, 3.304, 12.75], [3.168, 5.306, 10.815], [10.213, 9.863, 7.601], [9.885, 6.882, 11.529], [0.987, 3.944, 10.97], [1.187, 9.284, 5.524], [5.514, 6.037, 9.658], [4.275, 1.385, 11.595], [9.506, 5.06, 7.855], [9.215, 6.097, 10.274], [1.729, 5.267, 11.558], [5.422, 9.258, 8.442], [1.712, 4.614, 7.581], [3.032, 2.526, 6.849], [6.487, 8.022, 6.392], [5.645, 2.652, 6.331], [3.935, 6.434, 9.915], [9.346, 2.083, 6.305], [3.34, 6.514, 8.422], [2.411, 8.58, 6.396], [6.914, 4.845, 7.59], [9.516, 8.458, 11.537], [8.411, 7.38, 8.128], [0.628, 9.65, 9.974], [9.104, 0.172, 11.736], [1.573, 2.46, 10.619], [0.404, 7.352, 8.525], [8.251, 6.157, 5.806], [1.647, 2.975, 7.603], [6.047, 0.08, 6.239], [10.724, 5.493, 13.985], [5.942, 1.275, 8.576], [6.494, 3.68, 11.773], [10.173, 9.781, 5.98], [5.823, 10.427, 9.489], [8.738, 3.546, 5.821], [4.598, 0.281, 10.47], [0.667, 8.96, 8.545], [5.536, 2.374, 11.843], [3.427, 0.604, 15.449], [3.933, 0.541, 12.921], [3.289, 6.333, 18.605], [2.462, 4.096, 21.832], [9.459, 4.09, 21.838], [0.71, -0.046, 21.54], [0.715, 6.679, 22.933], [7.739, 7.75, 19.197], [0.326, 6.635, 15.133], [7.713, 5.205, 21.553], [0.632, 7.869, 19.204], [7.713, -0.044, 21.547], [5.964, 5.536, 23.364], [0.694, 2.676, 21.349], [4.211, 1.426, 22.933], [2.334, 3.956, 19.512], [2.46, 0.286, 23.35], [4.786, 1.44, 17.512], [5.959, 2.724, 23.318], [2.408, 8.761, 19.649], [2.47, 7.979, 23.296], [4.229, 7.928, 21.345], [0.706, 1.428, 22.932], [8.393, 6.605, 17.27], [4.22, 6.681, 22.933], [0.882, 1.392, 14.216], [9.466, 7.976, 23.31], [6.099, 6.654, 18.799], [2.466, 5.539, 23.356], [2.453, 2.726, 23.299], [5.965, 9.341, 21.829], [2.323, 4.853, 17.736], [9.462, 0.281, 23.358], [4.214, -0.044, 21.538], [5.97, 7.978, 23.308], [7.638, 2.568, 19.271], [6.061, -0.061, 18.013], [5.965, 4.09, 21.841], [0.762, 6.27, 17.912], [4.322, 2.458, 19.246], [0.338, 1.219, 17.34], [5.958, 5.272, 17.257], [5.956, 0.281, 23.356], [9.493, 1.336, 19.572], [4.352, 3.95, 17.477], [7.709, 1.427, 22.94], [2.538, 1.463, 19.292], [9.461, 9.34, 21.831], [6.859, 4.959, 15.513], [9.468, 5.534, 23.362], [4.219, 2.677, 21.352], [4.743, 6.546, 16.293], [4.217, 5.203, 21.548], [9.53, 7.706, 16.101], [5.963, 1.227, 19.616], [5.92, 3.796, 19.711], [7.734, 4.066, 17.862], [9.452, 2.724, 23.316], [7.707, 2.674, 21.355], [2.463, 9.345, 21.825], [9.527, 9.14, 19.687], [0.711, 5.202, 21.547], [4.254, 7.874, 19.205], [4.511, 9.048, 17.579], [0.782, 2.322, 19.217], [9.456, 3.826, 19.774], [6.051, 9.085, 19.682], [1.639, 5.189, 13.198], [4.407, 8.368, 15.642], [7.806, 9.159, 17.701], [0.709, 7.927, 21.347], [7.717, 6.681, 22.94], [9.473, 5.098, 18.247], [7.719, 7.925, 21.35], [6.028, 9.749, 15.447], [0.306, 2.515, 15.712], [5.703, 7.839, 13.931], [5.685, 2.423, 14.871], [2.291, 3.423, 16.048], [10.143, 4.178, 14.712], [8.844, 2.018, 15.332], [7.502, 3.3, 14.754], [0.413, 3.743, 17.61], [10.526, 8.881, 17.39], [8.29, 8.409, 14.796], [7.112, 9.924, 12.996], [4.016, 2.397, 15.936], [5.358, 0.692, 14.166], [7.698, 1.179, 17.726], [2.265, -0.029, 13.942], [9.502, 1.847, 12.638], [9.367, 0.022, 18.05], [5.697, 6.946, 12.083], [1.116, 9.656, 12.577], [9.403, 6.593, 19.628]]}, "run_times": ["melt and quench of 2 cells with the learned potential PET-MAD, 64 runs (165 atoms): 2,043 to 7,352 s each on 4 vCPUs (AMD EPYC, Intel Xeon).", "r²SCAN relaxation, 126 runs (165 atoms): 115 to 735 s each on 16 vCPUs (AMD EPYC, Intel Xeon).", "HSE06 single point, 3 runs (165 atoms): 440 to 572 s each on 16 vCPUs (AMD EPYC)."]}